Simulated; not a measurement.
{"formula": "ZrS2", "space_group": "P-3m1", "property": "a first look at the phonon spectrum and its stability", "method": {"name": "harmonic phonons in a learned potential, starting from the crystal as relaxed in r²SCAN+rVV10", "program": "the learned potential PET-OMAD", "settings": {"potential": "PET-OMAD"}, "run_in": "PET-OMAD", "by_quantity": ["standard entropy: PET-OMAD, harmonic, on a structure that the potential relaxed and DFT didn't, at 298 K", "heat capacity: PET-OMAD, harmonic, at constant volume, on a structure that the potential relaxed and DFT didn't, at 298 K", "highest phonon at Γ without LO–TO splitting: PET-OMAD, harmonic, on a structure that the potential relaxed and DFT didn't"], "in_general": "The potential, and not DFT, relaxes the crystal. Force constants come from moving each atom in a supercell. A potential has no electric fields or spins, so the LO–TO splitting is missing. In PET-MAD, 14 of 217 non-magnetic crystals known at room temperature have imaginary modes, and nine in ten of the stable ones' entropies lie within 8% of measured ones (CRC Handbook; Robie and Hemingway, 1995). The potential gives the forces, and no DFT is run. Our own scripts relax the crystal, and find the force constants and frequencies at the calculated wavevectors. phonopy interpolates, and the scripts sum over its modes.", "caveats": ["The potential has no electric fields, so a polar insulator's LO–TO splitting is missing, and the top of its spectrum may be too low. PET-OMAD learned no dispersion forces, so the low modes that move whole layers, chains or molecules are unsure."]}, "notes": ["Harmonic phonons in the learned potential PET-OMAD, which learned PBEsol, from moving each atom in a supercell at least 17 Å across. The potential itself relaxed the crystal, to 22.28 Å³ per atom, and every value here is for that structure, which DFT didn't relax. The potential has no electric fields, so a polar insulator's LO–TO splitting is missing, and the top of its spectrum may be too low. PET-OMAD learned no dispersion forces, so the low modes that move whole layers, chains or molecules are unsure.", "Dispersion: every mode's frequency in cm⁻¹ along three lines from Γ, in the reciprocal axes of the conventional cell, up to the wave that doubles the primitive cell. A point with * is interpolated."], "values": {"has_no_imaginary_phonon_by_a_learned_potential": true, "lowest_optical_phonon_at_Γ_(negative_if_imaginary)_by_a_learned_potential_in_cm⁻¹": 157, "highest_phonon_at_Γ_without_the_LO_shift_by_a_learned_potential_in_cm⁻¹": 328, "lowest_phonon_among_the_waves_that_double_the_cell_(negative_if_imaginary)_by_a_learned_potential_in_cm⁻¹": 31, "most_imaginary_phonon_(negative_or_0_if_there_is_none)_by_a_learned_potential_in_cm⁻¹": 0, "top_of_the_phonon_spectrum_by_a_learned_potential_in_cm⁻¹": 345, "mean_phonon_frequency_by_a_learned_potential_in_cm⁻¹": 214, "ratio_of_the_lowest_phonon_gap's_upper_edge_to_its_lower_(1_if_there_is_no_gap)_by_a_learned_potential": 1, "zero-point_energy_by_a_learned_potential_in_meV_per_atom": 39.7, "vibrational_entropy_at_298_K_by_a_learned_potential_in_J/(K·mol_of_atoms)": 28.5, "harmonic_heat_capacity_at_298_K_by_a_learned_potential_in_J/(K·mol_of_atoms)": 22.6}, "structure": {"cell": {"a": 3.674, "c": 5.86}, "sites": [["Zr", "1a", 0, 0, 0], ["S", "2d", "1/3", "2/3", 0.2462]], "relaxed_in": "r²SCAN+rVV10", "starting_structure": "a calculated one from the Materials Project"}, "notes_on_the_results": {"notes": ["Stability: no mode is imaginary at the wavevectors that were calculated, and the interpolation finds none between them, though it can miss a weak instability to a uniform strain.", "At Γ the optical modes are at 157 (×2), 250 (×2), 312 and 328 cm⁻¹. The whole spectrum's top is 345 cm⁻¹.", "On the zone's boundary, where a wave doubles the cell, the lowest mode at each point is 31 cm⁻¹ at A, 73 cm⁻¹ at L and 76 cm⁻¹ at M. The softest has 62% of its kinetic energy on Zr and 38% on S, and moves the atoms mostly perpendicular to c.", "The spectrum has no gap wider than 6 cm⁻¹.", "The mean frequency is 214 cm⁻¹. By element it is 152 for Zr and 244 for S. At 298 K the root-mean-square displacement along one axis, averaged over all directions, is 0.110 Å for Zr and 0.106 Å for S.", "The zero-point energy is 39.7 meV per atom, and the vibrational free energy, with it, is −3 meV per atom at 298 K, −121 at 600 K and −336 at 1000 K. At 298 K the entropy is 28.5 and the heat capacity at constant volume 22.6 J/(K·mol of atoms), which is 91% of 3R. These leave out anharmonicity, thermal expansion and any part of the electrons or spins.", "Along (ζ, 0, 0), ζ = 0: 0 (×3), 157 (×2), 250 (×2), 312, 328; ζ = 1/8*: 19, 45, 73, 167, 248, 253, 268, 310, 320; ζ = 1/4*: 53, 80, 137, 180, 242, 251, 295, 303, 337; ζ = 3/8*: 72, 99, 173, 189, 239, 245, 275, 306, 327; ζ = 1/2: 76, 106, 178, 193, 238, 254, 270, 316, 321.", "Along (ζ, ζ, 0), ζ = 0: as above; ζ = 1/6: 61, 91, 150, 206, 241, 248, 294, 301, 327; ζ = 1/4*: 75, 130, 175, 233, 237, 242, 287, 302, 314; ζ = 1/3: 76, 169 (×2), 238, 244 (×2), 294 (×2), 310; ζ = 1/2: 76, 106, 178, 193, 238, 254, 270, 316, 321.", "Along (0, 0, ζ), ζ = 0: as above; ζ = 1/8*: 17 (×2), 19, 165 (×2), 246 (×2), 310, 331; ζ = 1/4*: 26 (×2), 37, 176 (×2), 240 (×2), 307, 338; ζ = 3/8*: 30 (×2), 49, 169 (×2), 243 (×2), 305, 343; ζ = 1/2: 31 (×2), 54, 160 (×2), 246 (×2), 304, 345."]}, "run_times": {"this_calculation": ["The learned potential PET-OMAD, relaxation, and finite-displacement phonons in a supercell (216 atoms, 18 displacements): 17 s on 4 vCPUs (AMD EPYC).", "phonopy, phonon spectrum and thermal properties from given force constants (3 atoms): 2 s on 4 vCPUs (AMD EPYC).", "phonopy, phonon dispersion from given force constants (3 atoms): 2 s on 4 vCPUs (AMD EPYC).", "Together these used 84 vCPU-seconds."]}}